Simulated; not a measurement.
{"formula": "TiPd5Au4", "space_group": "C2/m", "property": "orbital make-up of the electronic states", "method": {"name": "r²SCAN, with Löwdin's projections of the states", "program": "our DFT code", "known_error": "In our tests on 61 crystals, our DFT code and VASP agreed within 0.05 eV on a centre and 1 point on a share nine times in ten, but another choice of orbitals often changes a share by 10 to 60% of itself, and typically moves a centre by 0.1 eV, or by 0.3 for an early metal's d and 0.7 for a metal's p."}, "notes": ["Our DFT code projects the states on free atoms' orbitals, made orthogonal by Löwdin's method, and our own script averages over energy, so counts and shares are approximate.", "A shell's centre is the mean energy of the middle 80% of its filled states, over all its element's atoms, and its marks are the means around their 10% and 90% points. Its count includes its share of the bonds, so a formally empty shell has one too.", "Energies are from the Fermi level, and states are counted down to −12 eV, or −17 for Ti 3d. A shell may have gaps between its marks, so its centre is a mean and needn't be a level. Weight in a distant band can pull a mark far out, and the centre too.", "Densities of states are of both spins, and are converged to about 5%, except beside narrow peaks and in dips. Those at the Fermi level are averaged over about 0.1 eV, so beside a steep edge they take in its tail.", "The rest of the states lies in shells that aren't named, such as most elements' outer s, or in no orbital, as between the atoms. Most metals' empty p shells aren't projected on, so their neighbours' counts and shares take in part of that weight.", "These states are calculated without spin–orbit coupling, which would split Au 5d."], "structure": {"cell": {"a": 14.522, "b": 3.947, "c": 5.63, "beta": 100.64}, "sites": [["Ti", "2a", 0, 0, 0], ["Pd", "2c", 0, 0, 0.5], ["Pd", "4i", 0.1995, 0, 0.6062], ["Pd", "4i", 0.4073, 0, 0.1872], ["Au", "4i", 0.1986, 0, 0.1029], ["Au", "4i", 0.4002, 0, 0.6887]], "relaxed_in": "r²SCAN", "starting_structure": "a calculated one from the Alexandria database"}, "values": {"filled_shells": {"Ti 3d": {"electrons_per_atom": 2.7, "centre_eV": -2.7, "lower_mark_eV": -5.7, "upper_mark_eV": -0.3}, "Pd 4d": {"electrons_per_atom": 9.4, "centre_eV": -2.6, "lower_mark_eV": -5.2, "upper_mark_eV": -0.9}, "Au 5d": {"electrons_per_atom": 9.7, "centre_eV": -4.62, "lower_mark_eV": -6.1, "upper_mark_eV": -2.0}}, "states_at_the_fermi_level_per_eV_per_atom": 0.42, "mean_states_per_eV_per_atom_in_ranges_from_the_fermi_level": {"−1.5 to 0 eV": 1.08, "−0.3 to 0 eV": 0.45, "0 to 0.3 eV": 0.48, "0 to 1.5 eV": 0.7}, "shares_at_the_fermi_level_percent": {"Pd 4d": 37, "Ti 3d": 26, "Au 5d": 10, "the rest": 26}, "states_at_the_fermi_level_per_eV_per_atom_of_its_element": {"Ti 3d": 1.11, "Pd 4d": 0.31, "Au 5d": 0.1}}, "ground_state": {"method": "r²SCAN", "program": "our DFT code", "energy_above_hull_meV_per_atom": 44, "magnetic_order": "none"}, "notes_on_the_results": {"notes": ["Within 1.5 eV of the Fermi level the density of states, per eV and atom and averaged over about 0.1 eV, is highest (1.81) at −1.05 eV. Within 1.5 eV of the Fermi level it is lowest (0.40) at the upper end of that range."]}, "run_times": {"this_property": ["Our DFT code, r²SCAN single point with density of states (10 atoms, 567 k-points, 3,468-point k-mesh for the density of states): 44 s on 16 vCPUs (AMD EPYC)."]}}